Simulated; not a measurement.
{"formula": "MnFeSe2", "space_group": "P-4m2", "property": "phonon spectrum", "method": {"name": "harmonic phonons by finite displacements in r²SCAN+rVV10", "program": "The DFT code for the forces and phonopy 4.13 for the interpolation, with our own scripts for the force constants and sums", "known_error": "In our tests of r²SCAN on magnetic insulators, mostly with a U, the highest optical frequency at Γ, without any longitudinal shift, was typically 1% from the measured one and at worst 35% (17 crystals), and the entropy, which lacks the spins' part, up to 22% too low (4)."}, "notes": ["The force constants are from frozen waves at 8 distinct wavevectors, on a superlattice that is at least 11 Å across.", "In its magnetic state the force constants repeat in a cell 2 times the primitive one, in which modes are counted.", "The LO–TO splitting is from Born charges and ε∞ found by perturbation theory with PBEsol+U, on the crystal as relaxed in PBEsol+U, with a U of 3.5 eV on Fe and 3.9 eV on Mn, so the longitudinal modes and the highest frequency are less sure than the rest.", "The modes are counted in a larger cell than the crystal's primitive one, and each wave holds several of the crystal's own. So Γ, the zone's boundary and a wave that doubles the cell are here the larger cell's, and no frequency counts as the crystal's value at one of those.", "The sums over the modes are given whether or not the crystal survives to each temperature, and leave out anharmonicity, thermal expansion and the spins' part.", "An instability between the calculated wavevectors could be missed, as could a weak one to a uniform strain.", "The Debye temperature is that of a Debye spectrum with the same mean frequency, and can lie far from the usual one, which rests on the sound waves.", "The dispersion's lines are in the reciprocal axes of the conventional cell, and run from Γ up to the wave that doubles the cell in which modes are counted, so each point also has the modes that are folded onto it. A point with * is interpolated, which is least sure for the lowest branches, and can make a real mode imaginary. At ζ = 0 the longitudinal modes have their shift for that direction. The moments make some equivalent directions unlike. Each line is only one of those, and its indices don't say which.", "Wavevectors q are in the reciprocal axes of the conventional cell.", "The remaining notes are on the crystal's structure and ground state.", "r²SCAN's large moments can open a gap in a chalcogenide or pnictide of Fe, Co or Ni that is really a metal, as FeSe is, though a real gap may also be over twice as wide.", "r²SCAN+rVV10 can choose the wrong magnetic order, or give one to a crystal that really has none."], "caution": "Some of these results are doubtful; see the notes after them.", "values": {"has_imaginary_modes": false, "highest_frequency_cm-1": 284, "dispersion_in_the_larger_cell_cm-1": {"(ζ, 0, 0)": {"ζ = 0": [0, 0, 0, 57, 70, 114, 116, 124, 124, 160, 162, 163, 167, 176, 183, 202, 212, 221, 241, 251, 264, 265, 272, 279], "ζ = 1/8*": [18, 22, 35, 57, 67, 113, 119, 123, 124, 153, 157, 167, 173, 179, 182, 204, 212, 220, 237, 250, 261, 266, 270, 277], "ζ = 1/4*": [36, 46, 56, 60, 64, 109, 115, 116, 130, 147, 154, 172, 175, 184, 187, 207, 212, 218, 231, 248, 257, 263, 265, 272], "ζ = 3/8*": [54, 61, 64, 69, 73, 98, 100, 101, 141, 148, 156, 166, 182, 191, 194, 206, 214, 216, 233, 244, 255, 258, 261, 267], "ζ = 1/2": [68, 68, 69, 69, 86, 86, 89, 89, 149, 149, 157, 157, 193, 193, 196, 196, 217, 217, 239, 239, 255, 255, 262, 262]}, "(ζ, ζ, 0)": {"ζ = 0": [0, 0, 0, 58, 70, 114, 116, 124, 124, 160, 162, 163, 166, 176, 183, 202, 210, 219, 243, 248, 265, 268, 272, 279], "ζ = 1/16*": [12, 14, 27, 56, 69, 114, 117, 124, 124, 155, 161, 165, 167, 181, 182, 203, 209, 219, 241, 248, 264, 267, 272, 277], "ζ = 1/8*": [23, 27, 52, 54, 65, 115, 120, 122, 124, 147, 163, 164, 169, 180, 191, 204, 208, 219, 238, 245, 264, 265, 271, 274], "ζ = 3/16*": [32, 39, 48, 58, 77, 111, 119, 121, 126, 139, 163, 166, 171, 176, 201, 205, 206, 217, 235, 240, 263, 264, 270, 270], "ζ = 1/4": [41, 41, 50, 50, 97, 97, 120, 120, 132, 132, 166, 166, 172, 172, 205, 205, 212, 212, 236, 236, 263, 263, 270, 270]}, "(0, 0, ζ)": {"ζ = 0": [0, 0, 0, 57, 70, 114, 116, 124, 124, 160, 162, 164, 166, 176, 183, 202, 210, 213, 225, 248, 254, 269, 272, 284], "ζ = 1/8*": [11, 12, 16, 58, 71, 114, 115, 123, 124, 160, 161, 164, 166, 176, 182, 202, 210, 213, 225, 248, 254, 268, 272, 284], "ζ = 1/4*": [21, 23, 31, 59, 74, 113, 113, 123, 125, 159, 160, 163, 164, 176, 179, 203, 210, 214, 225, 248, 254, 267, 272, 282], "ζ = 3/8*": [28, 31, 42, 61, 76, 111, 112, 123, 125, 158, 160, 163, 163, 176, 177, 204, 210, 214, 225, 248, 254, 266, 272, 281], "ζ = 1/2": [31, 33, 45, 62, 78, 111, 111, 123, 125, 157, 160, 163, 163, 176, 176, 204, 211, 214, 225, 248, 254, 265, 271, 280]}}, "density_of_states": {"bin_width_cm-1": 20, "percent_of_modes": [0, 3, 10, 6, 3, 8, 6, 7, 12, 5, 13, 5, 9, 11, 0]}, "mean_frequency_cm-1": 163, "mean_frequency_by_element_cm-1": {"Mn": 186, "Fe": 176, "Se": 146}, "debye_temperature_of_the_mean_frequency_K": 313, "widest_gap_cm-1": 0, "zero_point_energy_meV_per_atom": 30.4, "vibrational_free_energy_meV_per_atom": {"50 K": 30, "100 K": 25, "200 K": 4, "298 K": -27, "600 K": -167, "1000 K": -411}, "vibrational_entropy_J_per_K_mol_atoms": {"50 K": 4.7, "100 K": 12.8, "200 K": 26.2, "298 K": 35.3, "600 K": 52.1, "1000 K": 64.8}, "isochoric_heat_capacity_J_per_K_mol_atoms": {"50 K": 7.7, "100 K": 15.9, "200 K": 21.9, "298 K": 23.5, "600 K": 24.6, "1000 K": 24.8}, "isochoric_specific_heat_at_298_K_J_per_g_K": 0.349, "mean_on_site_force_constant_N_per_m": {"Mn": 132, "Fe": 117, "Se": 122}, "rms_displacement_along_one_axis_at_298_K_Å": {"Mn": 0.122, "Fe": 0.12, "Se": 0.12}, "rms_displacement_along_one_axis_at_0_K_Å": {"Mn": 0.049, "Fe": 0.049, "Se": 0.046}, "rms_displacement_by_axis_at_298_K_Å": {"Mn": {"c": 0.153, "perpendicular to c": 0.102}, "Fe": {"c": 0.151, "perpendicular to c": 0.102}, "Se": {"c": 0.125, "perpendicular to c": 0.117}}}, "structure": {"cell": {"a": 3.998, "c": 5.512}, "sites": [["Mn", "1a", 0, 0, 0], ["Fe", "1b", 0.5, 0.5, 0], ["Se", "2g", 0, 0.5, 0.2641]], "relaxed_in": "r²SCAN+rVV10", "starting_structure": "a calculated one from the Alexandria database"}, "ground_state": {"method": "r²SCAN+rVV10", "program": "dft", "energy_above_hull_meV_per_atom": 87, "magnetic_order": "antiferromagnetic"}, "notes_on_the_results": {"notes": ["At Γ the optical modes are at 57, 70, 114, 116, 124, 124, 160, 162, 163, 166, 176, 183, 202, 210, 213, 225, 248, 254, 265, 272 and 279 cm⁻¹. That is without the field of a longitudinal wave, with which the highest is 284 cm⁻¹.", "On the zone's boundary, where a wave doubles the cell, the lowest mode at each point is 31 cm⁻¹ at q = (0, 0, 1/2), 38 cm⁻¹ at q = (1/4, 1/4, 1/2), 41 cm⁻¹ at q = (1/4, 1/4, 0), 56 cm⁻¹ at q = (1/2, 0, 1/2) and 68 cm⁻¹ at q = (1/2, 0, 0). The softest has 57% of its kinetic energy on Se, 22% on Mn and 21% on Fe, and moves the atoms mostly perpendicular to c.", "The spectrum has no gap wider than 6 cm⁻¹.", "The displacements are rough, since they rest on long waves that slide layers, chains or molecules past one another.", "The forces are those of its calculated antiferromagnetic order at 0 K.", "The remaining notes are on the crystal's structure and ground state.", "The crystal's relaxation moved far from the starting structure.", "In its magnetic order, a distortion strains the crystal by up to 1.7% and shifts atoms by up to 0.07 Å, which is averaged out in the structure that is given."]}, "run_times": {"this_property": ["r²SCAN+rVV10 single point, 64 runs (spin-polarised): from 44 s (16 atoms, 144 k-points) to 4.5 min (32 atoms, 72 k-points) on 16 vCPUs (Intel Xeon), summing to 2.4 h.", "PBEsol+U single point, 4 runs (16 atoms, spin-polarised): from 18 s (3×3×3 k-mesh, light settings) to 31 s (24 k-points) on 4 vCPUs (Intel Xeon), summing to 1.7 min.", "PBEsol+U search for the lowest filling of the orbitals, 2 runs (16 atoms, 8 k-points, spin-polarised, light settings): 24 to 83 s each on 4 vCPUs (Intel Xeon).", "PBEsol+U relaxation (16 atoms, 24 k-points, spin-polarised, 8 steps): 99 s on 4 vCPUs (Intel Xeon).", "PBEsol+U relaxation, 2 runs (16 atoms, spin-polarised, 2 steps): 21 s (32 k-points) and 27 s (96 k-points) on 16 vCPUs (Intel Xeon).", "PBEsol+U single point with band energies, 3 runs (16 atoms, 96 k-points, spin-polarised): from 26 s (bands at 18 k-points) to 30 s (bands at 10 k-points) on 16 vCPUs (Intel Xeon), summing to 85 s.", "PBEsol+U DFPT permittivity and Born charges with their ground state (16 atoms, 48 k-points, 288-point k-mesh for the field's response in a reduced basis, spin-polarised): 21 min on 16 vCPUs (Intel Xeon).", "phonopy, phonon spectrum and thermal properties from given force constants (8 atoms): 1 s on 4 vCPUs (AMD EPYC).", "phonopy, phonon density of states from given force constants (8 atoms): 1 s on 4 vCPUs (AMD EPYC).", "phonopy, phonon dispersion from given force constants (8 atoms): 1 s on 4 vCPUs (AMD EPYC).", "Together these used 44 vCPU-hours."]}}